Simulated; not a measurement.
{"formula": "La3Ir", "space_group": "Pnma", "property": "shifts of the vibrations at Γ with pressure", "method": {"name": "harmonic modes at Γ, from force constants by displacements in r²SCAN, in cells with 2% less and more volume, with the shape and atoms relaxed, in the same magnetic order", "program": "The DFT code, with our own scripts for the modes and their slopes", "known_error": "In our only test on a metal, Sb, the slope was nearly twice the measured one, while in 14 insulators without moments, half of 62 measured slopes, all under 10 cm⁻¹ per GPa, were met within 0.4."}, "notes": ["A Grüneisen parameter is −d ln ν/d ln V, and a slope is that times the frequency over the bulk modulus, both at zero pressure and 0 K.", "Under 50 cm⁻¹ neither a Grüneisen parameter nor a slope counts as a value, since a small error in the forces can change them much.", "In our tests, two codes' Grüneisen parameters differed by up to 0.15 for lines above 170 cm⁻¹, and mostly by up to 0.4 for those from 90 to 150, and none under 90 was compared. For a line near 90 cm⁻¹ that pressure softens fast, they were −5.9 and −4.4.", "In our tests on 20 non-magnetic metals in r²SCAN, 1.5 times the k-points along each axis changed the highest line's Grüneisen parameter by 3% or less in 18, and by 10 and 14% in the other two.", "The k-points can move a metal's low modes far: in our tests a denser mesh raised one by half in one metal, and made a large imaginary one real in another.", "The values leave out spin–orbit coupling."], "caution": "Some of these results are doubtful; see the notes after them.", "structure": {"cell": {"a": 7.391, "b": 10.252, "c": 6.72}, "sites": [["La", "4c", 0.0483, 0.25, 0.1472], ["La", "8d", 0.1598, 0.0688, 0.6756], ["Ir", "4c", 0.3751, 0.25, 0.9345]], "relaxed_in": "r²SCAN", "starting_structure": "a calculated one from the Materials Project"}, "values": {"highest_mode_slope_cm-1_per_GPa": 2.5, "highest_mode_gruneisen_parameter": 0.7, "least_gruneisen_parameter_of_modes_from_50_cm-1": -0.3, "modes": [{"frequency_cm-1": 27, "symmetry": "B3g", "allowed_in": "Raman", "gruneisen_parameter": null, "slope_cm-1_per_GPa": null, "kinetic_energy_and_motion": "Ir 86%"}, {"frequency_cm-1": 38, "symmetry": "B1g", "allowed_in": "Raman", "gruneisen_parameter": null, "slope_cm-1_per_GPa": null, "kinetic_energy_and_motion": "La 57%, Ir 43%"}, {"frequency_cm-1": 39, "symmetry": "B2g", "allowed_in": "Raman", "gruneisen_parameter": null, "slope_cm-1_per_GPa": null, "kinetic_energy_and_motion": "Ir 79%, La 21%"}, {"frequency_cm-1": 40, "symmetry": "Au", "allowed_in": "neither Raman nor infrared", "gruneisen_parameter": null, "slope_cm-1_per_GPa": null, "kinetic_energy_and_motion": "La 50%, Ir 50%"}, {"frequency_cm-1": 44, "symmetry": "Ag", "allowed_in": "Raman", "gruneisen_parameter": null, "slope_cm-1_per_GPa": null, "kinetic_energy_and_motion": "La 59%, Ir 41%"}, {"frequency_cm-1": 47, "symmetry": "B1u", "allowed_in": "infrared", "gruneisen_parameter": null, "slope_cm-1_per_GPa": null, "kinetic_energy_and_motion": "Ir 64%, La 36%"}, {"frequency_cm-1": 48, "symmetry": "B2u", "allowed_in": "infrared", "gruneisen_parameter": null, "slope_cm-1_per_GPa": null, "kinetic_energy_and_motion": "La 100%"}, {"frequency_cm-1": 48, "symmetry": "Ag", "allowed_in": "Raman", "gruneisen_parameter": null, "slope_cm-1_per_GPa": null, "kinetic_energy_and_motion": "La 51%, Ir 49%"}, {"frequency_cm-1": 51, "symmetry": "B1g", "allowed_in": "Raman", "gruneisen_parameter": 0.8, "slope_cm-1_per_GPa": 1.1, "kinetic_energy_and_motion": "La 86%"}, {"frequency_cm-1": 53, "symmetry": "B3g", "allowed_in": "Raman", "gruneisen_parameter": 0.3, "slope_cm-1_per_GPa": 0.4, "kinetic_energy_and_motion": "La 93%"}, {"frequency_cm-1": 53, "symmetry": "Au", "allowed_in": "neither Raman nor infrared", "gruneisen_parameter": 0.7, "slope_cm-1_per_GPa": 1.0, "kinetic_energy_and_motion": "La 71%, Ir 29%"}, {"frequency_cm-1": 58, "symmetry": "Ag", "allowed_in": "Raman", "gruneisen_parameter": 0.1, "slope_cm-1_per_GPa": 0.1, "kinetic_energy_and_motion": "La 92%"}, {"frequency_cm-1": 61, "symmetry": "B3u", "allowed_in": "infrared", "gruneisen_parameter": 1.4, "slope_cm-1_per_GPa": 2.2, "kinetic_energy_and_motion": "Ir 67%, La 33%"}, {"frequency_cm-1": 65, "symmetry": "B2g", "allowed_in": "Raman", "gruneisen_parameter": 0.6, "slope_cm-1_per_GPa": 1.0, "kinetic_energy_and_motion": "La 84%, Ir 16%"}, {"frequency_cm-1": 65, "symmetry": "Au", "allowed_in": "neither Raman nor infrared", "gruneisen_parameter": 0.3, "slope_cm-1_per_GPa": 0.5, "kinetic_energy_and_motion": "La 81%, Ir 19%"}, {"frequency_cm-1": 68, "symmetry": "Ag", "allowed_in": "Raman", "gruneisen_parameter": 0.3, "slope_cm-1_per_GPa": 0.6, "kinetic_energy_and_motion": "La 51%, Ir 49%"}, {"frequency_cm-1": 69, "symmetry": "B3u", "allowed_in": "infrared", "gruneisen_parameter": 1.0, "slope_cm-1_per_GPa": 1.9, "kinetic_energy_and_motion": "La 100%"}, {"frequency_cm-1": 72, "symmetry": "B3u", "allowed_in": "infrared", "gruneisen_parameter": 0.2, "slope_cm-1_per_GPa": 0.4, "kinetic_energy_and_motion": "La 65%, Ir 35%"}, {"frequency_cm-1": 73, "symmetry": "B3g", "allowed_in": "Raman", "gruneisen_parameter": 1.5, "slope_cm-1_per_GPa": 3.0, "kinetic_energy_and_motion": "La 100%"}, {"frequency_cm-1": 74, "symmetry": "B1g", "allowed_in": "Raman", "gruneisen_parameter": 0.3, "slope_cm-1_per_GPa": 0.7, "kinetic_energy_and_motion": "La 93%"}, {"frequency_cm-1": 75, "symmetry": "B1u", "allowed_in": "infrared", "gruneisen_parameter": 0.6, "slope_cm-1_per_GPa": 1.2, "kinetic_energy_and_motion": "La 60%, Ir 40%"}, {"frequency_cm-1": 75, "symmetry": "B2u", "allowed_in": "infrared", "gruneisen_parameter": 1.1, "slope_cm-1_per_GPa": 2.3, "kinetic_energy_and_motion": "Ir 52%, La 48%"}, {"frequency_cm-1": 77, "symmetry": "Ag", "allowed_in": "Raman", "gruneisen_parameter": 0.1, "slope_cm-1_per_GPa": 0.3, "kinetic_energy_and_motion": "La 80%, Ir 20%"}, {"frequency_cm-1": 78, "symmetry": "Au", "allowed_in": "neither Raman nor infrared", "gruneisen_parameter": 0.7, "slope_cm-1_per_GPa": 1.4, "kinetic_energy_and_motion": "La 99%"}, {"frequency_cm-1": 81, "symmetry": "B1g", "allowed_in": "Raman", "gruneisen_parameter": 0.8, "slope_cm-1_per_GPa": 1.7, "kinetic_energy_and_motion": "La 99%"}, {"frequency_cm-1": 83, "symmetry": "B2g", "allowed_in": "Raman", "gruneisen_parameter": 0.7, "slope_cm-1_per_GPa": 1.5, "kinetic_energy_and_motion": "La 56%, Ir 44%"}, {"frequency_cm-1": 85, "symmetry": "B2u", "allowed_in": "infrared", "gruneisen_parameter": 1.0, "slope_cm-1_per_GPa": 2.3, "kinetic_energy_and_motion": "La 84%, Ir 16%"}, {"frequency_cm-1": 87, "symmetry": "B3u", "allowed_in": "infrared", "gruneisen_parameter": 0.1, "slope_cm-1_per_GPa": 0.3, "kinetic_energy_and_motion": "La 53%, Ir 47%"}, {"frequency_cm-1": 89, "symmetry": "B1u", "allowed_in": "infrared", "gruneisen_parameter": -0.3, "slope_cm-1_per_GPa": -0.7, "kinetic_energy_and_motion": "La 80%, Ir 20%"}, {"frequency_cm-1": 90, "symmetry": "B2g", "allowed_in": "Raman", "gruneisen_parameter": -0.1, "slope_cm-1_per_GPa": -0.2, "kinetic_energy_and_motion": "La 94%"}, {"frequency_cm-1": 94, "symmetry": "B2g", "allowed_in": "Raman", "gruneisen_parameter": 1.0, "slope_cm-1_per_GPa": 2.5, "kinetic_energy_and_motion": "La 74%, Ir 26%"}, {"frequency_cm-1": 95, "symmetry": "Au", "allowed_in": "neither Raman nor infrared", "gruneisen_parameter": 0.2, "slope_cm-1_per_GPa": 0.4, "kinetic_energy_and_motion": "La 98%"}, {"frequency_cm-1": 96, "symmetry": "B2u", "allowed_in": "infrared", "gruneisen_parameter": 0.8, "slope_cm-1_per_GPa": 2.1, "kinetic_energy_and_motion": "La 100%"}, {"frequency_cm-1": 97, "symmetry": "B3g", "allowed_in": "Raman", "gruneisen_parameter": 1.5, "slope_cm-1_per_GPa": 3.9, "kinetic_energy_and_motion": "La 98%"}, {"frequency_cm-1": 99, "symmetry": "B1u", "allowed_in": "infrared", "gruneisen_parameter": 0.7, "slope_cm-1_per_GPa": 1.7, "kinetic_energy_and_motion": "La 97%"}, {"frequency_cm-1": 101, "symmetry": "B1g", "allowed_in": "Raman", "gruneisen_parameter": 0.3, "slope_cm-1_per_GPa": 0.8, "kinetic_energy_and_motion": "La 64%, Ir 36%"}, {"frequency_cm-1": 103, "symmetry": "B3u", "allowed_in": "infrared", "gruneisen_parameter": 1.1, "slope_cm-1_per_GPa": 3.0, "kinetic_energy_and_motion": "La 81%, Ir 19%"}, {"frequency_cm-1": 105, "symmetry": "Ag", "allowed_in": "Raman", "gruneisen_parameter": 1.0, "slope_cm-1_per_GPa": 2.8, "kinetic_energy_and_motion": "La 69%, Ir 31%"}, {"frequency_cm-1": 106, "symmetry": "B3g", "allowed_in": "Raman", "gruneisen_parameter": 0.8, "slope_cm-1_per_GPa": 2.4, "kinetic_energy_and_motion": "La 95%"}, {"frequency_cm-1": 111, "symmetry": "B1u", "allowed_in": "infrared", "gruneisen_parameter": 0.7, "slope_cm-1_per_GPa": 2.0, "kinetic_energy_and_motion": "La 58%, Ir 42%"}, {"frequency_cm-1": 115, "symmetry": "B2g", "allowed_in": "Raman", "gruneisen_parameter": 0.7, "slope_cm-1_per_GPa": 2.1, "kinetic_energy_and_motion": "La 71%, Ir 29%"}, {"frequency_cm-1": 118, "symmetry": "B3u", "allowed_in": "infrared", "gruneisen_parameter": 0.9, "slope_cm-1_per_GPa": 2.8, "kinetic_energy_and_motion": "La 99%"}, {"frequency_cm-1": 119, "symmetry": "Ag", "allowed_in": "Raman", "gruneisen_parameter": 0.7, "slope_cm-1_per_GPa": 2.4, "kinetic_energy_and_motion": "La 98%"}, {"frequency_cm-1": 132, "symmetry": "B1u", "allowed_in": "infrared", "gruneisen_parameter": 0.2, "slope_cm-1_per_GPa": 0.8, "kinetic_energy_and_motion": "La 100%"}, {"frequency_cm-1": 134, "symmetry": "B2g", "allowed_in": "Raman", "gruneisen_parameter": 0.7, "slope_cm-1_per_GPa": 2.5, "kinetic_energy_and_motion": "La 100%"}], "bulk_modulus_GPa": 37, "percent_change_of_axes_for_1_percent_of_volume": {"a": 0.2, "b": 0.45, "c": 0.35}}, "ground_state": {"method": "r²SCAN", "program": "dft", "energy_above_hull_meV_per_atom": 0, "magnetic_order": "ferromagnetic"}, "notes_on_the_results": {"notes": ["If it's really a metal, free electrons largely hide the infrared lines.", "A separate calculation of its harmonic spectrum, by frozen waves, found no imaginary mode at its own wavevectors.", "The remaining notes are on the crystal's structure and ground state.", "DFT often gives a metal weak moments that the real one lacks, so this one's may not be real."]}, "run_times": {"this_property": ["r²SCAN relaxation in a fixed cell, 6 runs (16 atoms, 180 k-points, spin-polarised): from 2.3 min (2 steps) to 4.0 min (4 steps) on 16 vCPUs (AMD EPYC), summing to 21 min.", "r²SCAN finite-difference Γ-point phonons with their ground state, 3 runs (16 atoms, 180 k-points, spin-polarised): 27 to 36 min each on 16 vCPUs (Intel Xeon), summing to 94 min.", "Together these used 31 vCPU-hours."]}}